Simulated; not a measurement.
{"formula": "Cs2KCl3", "space_group": "P-3m1", "property": "orbital make-up of the electronic states", "method": {"name": "r²SCAN+rVV10, with Löwdin's projections of the states", "program": "our DFT code", "known_error": "In our tests on 61 crystals, our DFT code and VASP agreed within 0.05 eV on a centre and 1 point on a share nine times in ten, but another choice of orbitals often changes a share by 10 to 60% of itself, and typically moves a centre by 0.1 eV, or by 0.3 for an early metal's d and 0.7 for a metal's p."}, "notes": ["Our DFT code projects the states on free atoms' orbitals, made orthogonal by Löwdin's method, and our own script averages over energy, so counts and shares are approximate.", "A shell's centre is the mean energy of the middle 80% of its filled states, over all its element's atoms, and its marks are the means around their 10% and 90% points. Its count includes its share of the bonds, so a formally empty shell has one too.", "Energies are from the valence-band top, and states are counted down to −17 eV. A shell may have gaps between its marks, so its centre is a mean and needn't be a level. Weight in a distant band can pull a mark far out, and the centre too.", "The shares of the highest filled and the lowest empty state are means over any states that are degenerate with them. Those within 0.3 eV can differ, since a flatter band nearby can outweigh that state.", "The empty d shell of Cs isn't projected on, so the other atoms' shares take in part of that weight.", "These states are calculated without spin–orbit coupling, which would split Cs 5p.", "The remaining notes are on the crystal's structure and ground state.", "The gap of a halide in r²SCAN+rVV10 is typically 25 to 35% too narrow, by our tests."], "caution": "Some of these results are doubtful; see the notes after them.", "values": {"filled_shells": {"Cs 5p": {"electrons_per_atom": 6.0, "centre_eV": -5.86, "lower_mark_eV": -6.1, "upper_mark_eV": -5.7}, "K 3p": {"electrons_per_atom": 6.0, "centre_eV": -10.88, "lower_mark_eV": -11.0, "upper_mark_eV": -10.8}, "Cl 3p": {"electrons_per_atom": 5.8, "centre_eV": -0.33, "lower_mark_eV": -0.7, "upper_mark_eV": -0.1}}, "shares_within_0.3_eV_of_the_valence_band_top_percent": {"Cl 3p": 96, "the rest": 4}, "shares_within_0.3_eV_of_the_conduction_band_bottom_percent": {"Cl 3p": 2, "the rest": 98}, "shares_of_the_highest_filled_state_percent": {"Cl 3p": 97, "the rest": 3}, "shares_of_the_lowest_empty_state_percent": {"the rest": 100}}, "structure": {"cell": {"a": 4.689, "c": 11.783}, "sites": [["Cs", "2d", "1/3", "2/3", 0.3207], ["K", "1a", 0, 0, 0], ["Cl", "1b", 0, 0, 0.5], ["Cl", "2d", "1/3", "2/3", 0.8589]], "relaxed_in": "r²SCAN+rVV10", "starting_structure": "a calculated one from the Open Quantum Materials Database"}, "ground_state": {"method": "r²SCAN+rVV10", "program": "our DFT code", "energy_above_hull_meV_per_atom": 37, "magnetic_order": "none"}, "notes_on_the_results": {"notes": ["The highest energy at which Cs 5p holds most of the states is −5.69 eV, and the next band begins 4.80 eV above that. The highest energy at which K 3p holds most of the states is −10.74 eV, and the next band begins 4.50 eV above that.", "The rest of the states lies in shells that aren't named, such as most elements' outer s, or in no orbital, as between the atoms. At the conduction-band bottom it is so large that the named shells are a poor description. Most metals' empty p shells aren't projected on, so their neighbours' counts and shares take in part of that weight.", "The remaining notes are on the crystal's structure and ground state.", "Learned potentials relaxed some other structures of this formula and put them higher, and DFT didn't calculate them, so one may still be lower."]}, "run_times": {"this_property": ["Our DFT code, r²SCAN+rVV10 single point with density of states (6 atoms, 108 k-points, 980-point k-mesh for the density of states): 11 s on 16 vCPUs (Intel Xeon)."]}}